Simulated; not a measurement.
{"formula": "C13H12AgN3O3", "space_group": "P-1", "property": "refractive index and optical absorption", "method": {"name": "r²SCAN+rVV10 by independent particles, moved to HSE06's gap, without excitons, local fields, phonons or spin–orbit coupling", "program": "dft", "known_error": "In our tests on 54 crystals with direct gaps over 1.2 eV, it missed the refractive index measured below the gap by 3% on average, while Abbe numbers were about a quarter too high, and absorption near the edge was often only half the measured."}, "notes": ["Local fields would lower the index and the absorption most for light polarised perpendicular to its chains.", "The onsets share the error of HSE06's gap. In our tests on 80 compounds of Cu or Ag, HSE06 missed the measured gap by 0.35 eV on average, and was usually too narrow.", "Coordinates of k are in the reciprocal axes of the conventional cell.", "The remaining notes are on the crystal's structure and ground state.", "r²SCAN+rVV10 puts Cu's and Ag's filled d levels too high, so such a compound's gap is typically 0.6 to 1.1 eV too narrow, and can close."], "values": {"refractive_index_at_long_wavelengths": 1.8, "electronic_permittivity": 3.23, "refractive_index_at_589_nm": 1.85, "refractive_index_at_589_nm_by_polarisation": {"at 16° from a": 1.58, "at 37° from c": 1.91, "at 47° from b": 2.03}, "birefringence_at_long_wavelengths": 0.387, "birefringence_at_589_nm": 0.447, "abbe_number": 19, "onset_of_direct_absorption_at_1_per_μm_eV": 3.28, "onset_above_band_gap_eV": 0.07, "onset_of_direct_absorption_at_10_per_μm_eV": 4.36, "direct_absorption_at_589_nm_per_μm": 0, "efficiency_of_an_ideal_solar_cell_0.5_μm_thick_by_direct_absorption_percent": 1.9}, "structure": {"cell": {"a": 7.065, "b": 8.597, "c": 10.981, "alpha": 102.43, "beta": 93.87, "gamma": 109.19}, "sites": [["Ag", "2i", 0.1052, 0.1927, 0.4174], ["C", "2i", 0.0716, 0.3582, 0.6936], ["C", "2i", 0.1011, 0.4783, 0.8064], ["C", "2i", 0.2097, 0.649, 0.8142], ["C", "2i", 0.2283, 0.0684, 0.1454], ["C", "2i", 0.2323, 0.7766, 0.9362], ["C", "2i", 0.2609, 0.0747, 0.0217], ["C", "2i", 0.2567, 0.5619, 0.5998], ["C", "2i", 0.2606, 0.3517, 0.1989], ["C", "2i", 0.2894, 0.6906, 0.7081], ["C", "2i", 0.2945, 0.2295, 0.9892], ["C", "2i", 0.3027, 0.0646, 0.6157], ["C", "2i", 0.2953, 0.3698, 0.079], ["C", "2i", 0.5066, 0.2058, 0.6575], ["O", "2i", 0.2003, 0.0179, 0.7009], ["O", "2i", 0.227, 0.734, 0.0363], ["O", "2i", 0.2397, 1.0027, 0.5], ["N", "2i", 0.1481, 0.3985, 0.5911], ["N", "2i", 0.2271, 0.2047, 0.231], ["N", "2i", 0.2546, 0.936, 0.9259], ["H", "2i", 0.0165, 0.7751, 0.3179], ["H", "2i", 0.0343, 0.44, 0.886], ["H", "2i", 0.2007, 0.952, 0.1751], ["H", "2i", 0.2482, 0.9585, 0.8372], ["H", "2i", 0.2558, 0.4572, 0.2714], ["H", "2i", 0.3194, 0.591, 0.5165], ["H", "2i", 0.3159, 0.2354, 0.8932], ["H", "2i", 0.3179, 0.4909, 0.0567], ["H", "2i", 0.3785, 0.8196, 0.7079], ["H", "2i", 0.3869, 0.8173, 0.4051], ["H", "2i", 0.4325, 0.7794, 0.245], ["H", "2i", 0.4831, 0.3233, 0.6506]], "relaxed_in": "r²SCAN+rVV10", "starting_structure": "a measured one from the Crystallography Open Database"}, "ground_state": {"method": "r²SCAN+rVV10", "program": "dft", "energy_above_hull_meV_per_atom": 218, "magnetic_order": "none"}, "notes_on_the_results": {"notes": ["Every transition is moved up by 1.21 eV, which makes the least direct gap 3.25 eV, as in HSE06. The band gap in HSE06 is 3.21 eV, and without phonons nothing is absorbed between the two.", "The transition across r²SCAN+rVV10's least direct gap, at the zone-boundary point k = (0.5, −0.5, 0.5), is forbidden or nearly so: its Kane energy 2|p|²/m is under 0.01 eV. The first transition at that point whose mean Kane energy is 1 eV or more lies 1.37 eV higher.", "Some polarisation reaches 1 per μm at 3.25 eV, and at 3.64 eV all of them do, a spread of 0.39 eV. The first polarisation lies at 31° from c and the last at 28° from a, 84° apart. In between, the strongest absorption falls back to 1.1 per μm, at 3.36 eV.", "Up to 10 eV, the mean ε₂, smoothed by 0.1 eV, has peaks of 3.1 at 4.5 eV, 2.2 at 5.5 eV, 3.1 at 6.3 eV and 2.8 at 7.5 eV."]}, "run_times": {"this_property": ["HSE06 single point with band energies (64 atoms, 18 k-points, bands at 7 k-points): 45 s on 32 vCPUs (AMD EPYC).", "r²SCAN+rVV10 single point with independent-particle optics, 2 runs (64 atoms, 36 k-points): 41 s (1 k-point for the optics, 82 empty bands) and 11 min (150 empty bands, k·p interpolation between the k-points) on 16 vCPUs (AMD EPYC).", "Together these used 3.4 vCPU-hours."]}}